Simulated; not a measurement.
{"molecule": "TiCl(OMe)", "what": "How chloro(methoxo)titanium ionises, takes up an electron and breaks into ions, in the gas", "formula": "CH3ClOTi", "ligands": {"OMe": "methoxo"}, "about": "Each species is calculated as one molecule in vacuum, in its lowest form found. Molecules are chosen to fill series, and some have never been made.", "series": ["The ions of MCl(OMe), in the gas", "The ions of Ti(OMe)X, in the gas", "The ions of TiClX, in the gas", "The ions of TiClₙ(OMe), in the gas", "The ions of TiCl₂₋ₙ(OMe)ₙ, in the gas", "The ions of TiCl(OMe)ₙ, in the gas", "Ions by the loss of Cl from MCl(OMe), in the gas", "Ions by the loss of X from Ti(OMe)X, in the gas", "Ions by the loss of Cl from TiClX, in the gas", "Ions by the loss of Cl from TiClₙ(OMe), in the gas", "Ions by the loss of Cl from TiCl(OMe)ₙ, in the gas", "Ions by the loss of OMe from MCl(OMe), in the gas", "Ions by the loss of OMe from Ti(OMe)X, in the gas", "Ions by the loss of X from TiClX, in the gas", "Ions by the loss of OMe from TiClₙ(OMe), in the gas", "Ions by the loss of OMe from TiCl(OMe)ₙ, in the gas"], "method": {"program": "PySCF 2.15.1, with density fitting. Our own code converges most of its orbitals, by direct minimisation, moves the atoms, and does some of its sums in a faster order.", "structures": "Relaxed in ωB97X-D3(BJ) and def2-TZVP (def2-SVP on C and H past 12 atoms), with core potentials beyond Kr, and with diffuse s and p functions for an anion. Differences of its forces gave the harmonic vibrations. Hirshfeld's charges and spins rest on spherical, spin-restricted Hartree–Fock atoms in their ground configurations, with fractional fillings.", "search": "A neutral's shapes, conformers and spins were searched with the learned potential OrbMol-v2, and then with DFT. Each ion was relaxed in its likely spins, first in def2-SVP, from the neutral's structure, from forms that the potential proposed and, with up to 8 atoms, from stretched and bent ones. It's the lowest form that any start reached, even if its bonds changed. Other isomers weren't searched for, and may lie lower.", "energies": "Differences of single points on those structures, with all electrons and scalar relativity (X2C), in x2c-TZVPPall with diffuse s, p and d functions (on H, x2c-TZVPall with a diffuse s). Each electronic state is the lowest found in ωB97X-D3(BJ), and the other methods start from it. Open shells are unrestricted, and so is a singlet where that was found to lower it. The main method is ωB97M-V, whose VV10 term is added after convergence, and B2GP-PLYP is a double hybrid. Each species has the spin that is lowest in ωB97M-V, unless all three other functionals put another lower. PBE0, and r²SCAN more so, tend to spread a hole or an extra electron too widely, which makes such ions too stable. An anion counts only if it holds its electron, in ωB97M-V and at its own structure, since the energy of one that doesn't depends on the basis.", "CCSD(T)": "On BHandHLYP's determinant of the same state, in x2c-QZVPPall with diffuse s to f functions (on H, x2c-TZVPPall with diffuse s and p). The empty orbitals are cut to the natural ones with fillings over about 10⁻⁴, and MP2 adds the rest. The valence is correlated, with the outer core of groups 1 to 12 and the filled d shell of groups 13 and 14. It isn't extrapolated to a complete basis.", "shared_terms": "Every method's value includes the same spin–orbit shift, from two-component X2C with Boettger's screening, in a split-valence basis, with 30% exact and 70% non-collinear Slater exchange, whose spin part is scaled where a transition metal's spin would otherwise change. In tests that scaling itself lowered a state by up to 0.14 eV (2% of an ionisation energy), and which states had it isn't recorded. The shift can also miss much of a degenerate level's lowering, which matters most in small radicals of heavy metals. Adiabatic values and thresholds are for 0 K, with the same unscaled zero-point energies. Vertical ones have none. An affinity is positive where the anion lies below the neutral.", "neutrals_whose_search_was_refined_in_PBE0-D3(BJ)_in_dft": ["TiCl", "OCH3"]}, "checks_against_measurements": ["On 24 measured vertical ionisation energies of transition metals' compounds (d⁰ and d¹⁰ halides and oxides, metallocenes and two carbonyls), ωB97M-V is off by a mean of 0.22 eV (2.3%), which passes the limit of 5% that was set beforehand, as do its trends. It had no case like this one, so this counts as unchecked.", "On 23 measured adiabatic ionisation energies of transition metals' compounds (small oxides, carbonyls, Cp compounds and three monofluorides), ωB97M-V is off by a mean of 0.22 eV (2.9%), which passes the limit of 5% that was set beforehand, as do its trends. It had no case like this one, so this counts as unchecked.", "On 36 measured adiabatic electron affinities of transition metals' compounds (mostly oxides and carbonyls, with only two halides), ωB97M-V is off by a mean of 0.20 eV (9.8%), which passes the limit of 12% that was set beforehand, as do its trends. It had no case like this one, so this counts as unchecked.", "On 14 measured vertical detachment energies (two thirds of them of metal halides' closed-shell anions), ωB97M-V is off by a mean of 0.13 eV (2.7%), but that is too few to judge. It gave no value for 1 more. Its mean signed error is -2.0%, and its largest is 0.22 eV. Its differences between related molecules are 17% off, and 5 of the 5 that are clearly not zero have the right sign. The other methods' mean errors are PBE0-D3(BJ) 11.1% on 14, r²SCAN-D4 15.0% on 14, B2GP-PLYP-D3(BJ) 5.4% on 14, CCSD(T) 1.2% on 14.", "On 16 measured thresholds of dissociative ionisation (of halomethanes, three hydrides and three carbonyls), ωB97M-V is off by a mean of 0.25 eV (2.1%), which passes the limit of 3% that was set beforehand, as do its trends. It had no case like this one, so this counts as unchecked.", "Vertical affinities and the other thresholds have no check of their own."], "check_of_the_search": "120 of these molecules, of up to 25 atoms, were drawn at random and calculated again from other starts, with twice the search. Of 63 main-group ones, 59 kept their ionisation energies and adiabatic affinity within 0.05 eV (about 0.5% of an ionisation energy), and in 1 a value changed by over 0.2 eV or only one search found the ion. Of 57 with a transition metal, 54 kept their ionisation energies and adiabatic affinity within 0.05 eV (about 0.5% of an ionisation energy), and in none a value changed by over 0.2 eV or only one search found the ion.", "check_in_a_second_code": "Psi4 1.11 repeated ωB97M-V's single points for 56 small molecules drawn at random, from its own first guess and with no search for the electronic state. Of 99 adiabatic ionisation energies and affinities, 88 agree within 0.02 eV (about 0.2% of an ionisation energy, or 1% of an affinity), and 9 differ by over 0.1 eV. In 8 of those Psi4's total energies are the higher, as they would be if it stopped in a higher state. The median difference is 0.3 meV. ", "doubts": ["Some of these results are doubtful; see the notes after them."], "ionisation": {"vertical_ionisation_energy": {"eV": {"ωB97M-V": 7.4, "PBE0-D3(BJ)": 7.4, "r²SCAN-D4": 7.34, "B2GP-PLYP-D3(BJ)": 7.36, "CCSD(T)": 7.41}, "agreement": "They agree on its sign, and span 0.07 eV (1% of ωB97M-V's).", "of_which_eV": {"spin–orbit": 0.0}}, "adiabatic_ionisation_energy": {"eV": {"ωB97M-V": 7.15, "PBE0-D3(BJ)": 7.13, "r²SCAN-D4": 7.06, "B2GP-PLYP-D3(BJ)": 7.12, "CCSD(T)": 7.17}, "agreement": "They agree on its sign, and span 0.11 eV (2% of ωB97M-V's).", "of_which_eV": {"zero-point": 0.02, "spin–orbit": 0.0}}, "the_ion's_relaxation_from_the_neutral's_structure_in_ωB97M-V_eV": -0.28, "the_orbital_that_is_emptied_in_ωB97M-V": {"percent_on": {"Ti 3d": 52, "Ti 4s": 43}, "rms_radius_Å": 1.5, "without_that_electron_it_is_a": "doublet"}}, "attachment": {"vertical_electron_affinity": {"eV": {"ωB97M-V": 0.89, "PBE0-D3(BJ)": 0.67, "r²SCAN-D4": 0.65, "B2GP-PLYP-D3(BJ)": 0.72, "CCSD(T)": 0.89}, "agreement": "They agree on its sign, and span 0.24 eV (27% of ωB97M-V's).", "of_which_eV": {"spin–orbit": 0.0}}, "adiabatic_electron_affinity": {"eV": {"ωB97M-V": 0.95, "PBE0-D3(BJ)": 0.7, "r²SCAN-D4": 0.69, "B2GP-PLYP-D3(BJ)": 0.75, "CCSD(T)": 0.92}, "agreement": "They agree on its sign, and span 0.26 eV (27% of ωB97M-V's).", "of_which_eV": {"zero-point": 0.02, "spin–orbit": 0.0}}, "anion's_vertical_detachment_energy": {"eV": {"ωB97M-V": 0.96, "PBE0-D3(BJ)": 0.73, "r²SCAN-D4": 0.72, "B2GP-PLYP-D3(BJ)": 0.78, "CCSD(T)": 0.96}, "agreement": "They agree on its sign, and span 0.24 eV (25% of ωB97M-V's).", "of_which_eV": {"spin–orbit": 0.0}}, "the_ion's_relaxation_from_the_neutral's_structure_in_ωB97M-V_eV": -0.03, "the_extra_electron's_orbital_in_the_relaxed_anion_in_ωB97M-V": {"percent_on": {"Ti 4s": 59, "Ti 3d": 36, "beyond the free atoms' filled and partly filled shells": 5}, "rms_radius_Å": 2.2, "without_that_electron_it_is_a": "triplet"}}, "breaking": {"a_threshold_is": "The least energy that an electron has to bring, for two parts at rest in their lowest forms. An ion can appear later than that, since no barrier or rate of breaking is calculated, and attachment happens only at the molecule's resonances, which aren't calculated either. A negative threshold means that the step gives out energy. To break a bond into neutrals or an ion pair, an electron usually has to excite the molecule first, which can take several eV more than the energy given. Only the breaks that are listed were calculated, and another, such as one within a ligand or the loss of H2 or HX, may need less.", "breaks": [{"parts": [{"species": "Ti(OMe)", "name": "methoxotitanium", "spins": {"Ti(OMe)": "quartet", "Ti(OMe)⁺": "triplet", "Ti(OMe)⁻": "triplet"}, "in_ωB97M-V_eV": {"adiabatic ionisation energy": 6.04, "adiabatic electron affinity": 0.77}}, {"species": "Cl", "name": "chlorine atom", "spins": {"Cl": "doublet", "Cl⁺": "triplet", "Cl⁻": "singlet"}, "in_ωB97M-V_eV": {"adiabatic ionisation energy": 12.99, "adiabatic electron affinity": 3.59}}], "thresholds": [{"bond dissociation energy at 0 K": "TiCl(OMe) → Ti(OMe) + Cl", "eV": {"ωB97M-V": 5.28, "PBE0-D3(BJ)": 5.21, "r²SCAN-D4": 5.3, "B2GP-PLYP-D3(BJ)": 5.38, "CCSD(T)": 5.45}, "agreement": "They agree on its sign, and span 0.24 eV (5% of ωB97M-V's).", "of_which_eV": {"zero-point": -0.05, "spin–orbit": -0.04}}, {"dissociative ionisation": "e⁻ + TiCl(OMe) → Ti(OMe)⁺ + Cl + 2 e⁻", "eV": {"ωB97M-V": 11.32, "PBE0-D3(BJ)": 11.32, "r²SCAN-D4": 11.34, "B2GP-PLYP-D3(BJ)": 11.36, "CCSD(T)": 11.44}, "agreement": "They agree on its sign, and span 0.12 eV (1% of ωB97M-V's).", "of_which_eV": {"zero-point": -0.03, "spin–orbit": -0.04}, "dissociation_energy_of_TiCl(OMe)⁺_into_these_in_ωB97M-V_eV": 4.17}, {"dissociative ionisation": "e⁻ + TiCl(OMe) → Ti(OMe) + Cl⁺ + 2 e⁻", "eV": {"ωB97M-V": 18.26, "PBE0-D3(BJ)": 18.18, "r²SCAN-D4": 18.33, "B2GP-PLYP-D3(BJ)": 18.27, "CCSD(T)": 18.35}, "agreement": "They agree on its sign, and span 0.17 eV (1% of ωB97M-V's).", "of_which_eV": {"zero-point": -0.05, "spin–orbit": -0.01}, "dissociation_energy_of_TiCl(OMe)⁺_into_these_in_ωB97M-V_eV": 11.11}, {"dissociative attachment": "e⁻ + TiCl(OMe) → Ti(OMe)⁻ + Cl", "eV": {"ωB97M-V": 4.5, "PBE0-D3(BJ)": 4.6, "r²SCAN-D4": 4.74, "B2GP-PLYP-D3(BJ)": 4.67, "CCSD(T)": 4.57}, "agreement": "They agree on its sign, and span 0.24 eV (5% of ωB97M-V's).", "of_which_eV": {"zero-point": -0.07, "spin–orbit": -0.04}, "dissociation_energy_of_TiCl(OMe)⁻_into_these_in_ωB97M-V_eV": 5.45}, {"dissociative attachment": "e⁻ + TiCl(OMe) → Ti(OMe) + Cl⁻", "eV": {"ωB97M-V": 1.69, "PBE0-D3(BJ)": 1.69, "r²SCAN-D4": 1.73, "B2GP-PLYP-D3(BJ)": 1.87, "CCSD(T)": 1.92}, "agreement": "They agree on its sign, and span 0.23 eV (14% of ωB97M-V's).", "of_which_eV": {"zero-point": -0.05, "spin–orbit": 0.0}, "dissociation_energy_of_TiCl(OMe)⁻_into_these_in_ωB97M-V_eV": 2.64}, {"ion pair": "e⁻ + TiCl(OMe) → Ti(OMe)⁺ + Cl⁻ + e⁻", "eV": {"ωB97M-V": 7.73, "PBE0-D3(BJ)": 7.8, "r²SCAN-D4": 7.77, "B2GP-PLYP-D3(BJ)": 7.85, "CCSD(T)": 7.92}, "agreement": "They agree on its sign, and span 0.19 eV (2% of ωB97M-V's).", "of_which_eV": {"zero-point": -0.03, "spin–orbit": 0.0}}]}, {"parts": [{"species": "TiCl", "name": "titanium monochloride", "spins": {"TiCl": "quartet", "TiCl⁺": "triplet", "TiCl⁻": "triplet"}, "in_ωB97M-V_eV": {"adiabatic ionisation energy": 6.91, "adiabatic electron affinity": 1.16}}, {"species": "OCH3", "name": "methoxy radical", "spins": {"OCH3": "doublet", "OCH3⁺": "singlet", "OCH3⁻": "singlet"}, "in_ωB97M-V_eV": {"adiabatic ionisation energy, to OCH3⁺ (rearranged)": 7.17, "adiabatic electron affinity": 1.46}, "notes": ["OCH3⁺ has 1 stretched or broken C–H bond (1.89 Å) and 1 new O–H contact at a bonding distance (0.98 Å).", "In the search's def2-SVP, the lowest form with the neutral's bonds is a triplet 3.5 eV higher, which may not be a minimum."]}], "thresholds": [{"bond dissociation energy at 0 K": "TiCl(OMe) → TiCl + OCH3", "eV": {"ωB97M-V": 4.74, "PBE0-D3(BJ)": 4.63, "r²SCAN-D4": 4.68, "B2GP-PLYP-D3(BJ)": 4.95, "CCSD(T)": 5.11}, "agreement": "They agree on its sign, and span 0.48 eV (10% of ωB97M-V's).", "of_which_eV": {"zero-point": -0.13, "spin–orbit": 0.0}}, {"dissociative ionisation": "e⁻ + TiCl(OMe) → TiCl⁺ + OCH3 + 2 e⁻", "eV": {"ωB97M-V": 11.66, "PBE0-D3(BJ)": 11.69, "r²SCAN-D4": 11.86, "B2GP-PLYP-D3(BJ)": 11.91, "CCSD(T)": 12.11}, "agreement": "They agree on its sign, and span 0.45 eV (4% of ωB97M-V's).", "of_which_eV": {"zero-point": -0.13, "spin–orbit": 0.0}, "dissociation_energy_of_TiCl(OMe)⁺_into_these_in_ωB97M-V_eV": 4.51}, {"dissociative ionisation": "e⁻ + TiCl(OMe) → TiCl + OCH3⁺ (rearranged) + 2 e⁻", "eV": {"ωB97M-V": 11.92, "PBE0-D3(BJ)": 11.99, "r²SCAN-D4": 12.12, "B2GP-PLYP-D3(BJ)": 12.12, "CCSD(T)": 12.25}, "agreement": "They agree on its sign, and span 0.33 eV (3% of ωB97M-V's).", "of_which_eV": {"zero-point": -0.02, "spin–orbit": 0.0}, "dissociation_energy_of_TiCl(OMe)⁺_into_these_in_ωB97M-V_eV": 4.77}, {"dissociative attachment": "e⁻ + TiCl(OMe) → TiCl⁻ + OCH3", "eV": {"ωB97M-V": 3.58, "PBE0-D3(BJ)": 3.65, "r²SCAN-D4": 3.8, "B2GP-PLYP-D3(BJ)": 3.82, "CCSD(T)": 3.82}, "agreement": "They agree on its sign, and span 0.24 eV (7% of ωB97M-V's).", "of_which_eV": {"zero-point": -0.14, "spin–orbit": 0.0}, "dissociation_energy_of_TiCl(OMe)⁻_into_these_in_ωB97M-V_eV": 4.53}, {"dissociative attachment": "e⁻ + TiCl(OMe) → TiCl + OCH3⁻", "eV": {"ωB97M-V": 3.28, "PBE0-D3(BJ)": 3.25, "r²SCAN-D4": 3.29, "B2GP-PLYP-D3(BJ)": 3.45, "CCSD(T)": 3.57}, "agreement": "They agree on its sign, and span 0.32 eV (10% of ωB97M-V's).", "of_which_eV": {"zero-point": -0.16, "spin–orbit": 0.0}, "dissociation_energy_of_TiCl(OMe)⁻_into_these_in_ωB97M-V_eV": 4.23}, {"ion pair": "e⁻ + TiCl(OMe) → TiCl⁺ + OCH3⁻ + e⁻", "eV": {"ωB97M-V": 10.19, "PBE0-D3(BJ)": 10.31, "r²SCAN-D4": 10.47, "B2GP-PLYP-D3(BJ)": 10.41, "CCSD(T)": 10.57}, "agreement": "They agree on its sign, and span 0.38 eV (4% of ωB97M-V's).", "of_which_eV": {"zero-point": -0.16, "spin–orbit": 0.0}}]}], "notes": ["In ωB97M-V the lowest dissociative ionisation here is e⁻ + TiCl(OMe) → Ti(OMe)⁺ + Cl + 2 e⁻, at 11.32 eV. It's the lowest in the other methods too.", "In ωB97M-V the lowest dissociative attachment here is e⁻ + TiCl(OMe) → Ti(OMe) + Cl⁻, at 1.69 eV. It's the lowest in the other methods too."]}, "structures": [{"species": "TiCl(OMe)", "spin": "triplet", "⟨S²⟩_in_ωB97M-V": 2.0, "spins_relaxed": ["singlet", "triplet"], "electronic_energies_of_other_low_spins_over_this_one_eV": {"singlet": {"ωB97M-V": 0.32, "PBE0-D3(BJ)": 0.51, "r²SCAN-D4": 0.44, "B2GP-PLYP-D3(BJ)": 0.42, "note": "This is a mixture of spins (⟨S²⟩ is 1.00 in ωB97M-V), so the pure singlet's gap may differ much. It's probably about twice as large."}}, "starts_relaxed": {"by the learned potential": 66, "by DFT": 10}, "in_ωB97X-D3(BJ)": {"parts": [{"part": "Ti", "count": 1, "Hirshfeld_charge_e": 0.5, "Hirshfeld_spin": 1.97}, {"part": "Cl", "count": 1, "distances_Å": {"Ti–Cl": 2.272}, "Hirshfeld_charge_e": -0.29, "Hirshfeld_spin": 0.02}, {"part": "OMe", "count": 1, "distances_Å": {"Ti–O": 1.801}, "Hirshfeld_charge_e": -0.21, "Hirshfeld_spin": 0.02}], "angles_degrees": {"Cl–Ti–O": [174]}, "zero_point_energy_eV": 1.159, "harmonic_wavenumbers_cm⁻¹": "10i 24 202 210 362 581 1185 1186 1217 1485 1503 1503 3034 3106 3107", "atoms_Å": "Ti 0.000 0.000 0.000; Cl 1.028 -1.726 -1.060; C -1.381 2.224 1.840; O -0.785 1.276 1.000; H -1.511 1.813 2.846; H -0.755 3.120 1.906; H -2.363 2.512 1.450"}}, {"species": "TiCl(OMe)⁺", "spin": "doublet", "⟨S²⟩_in_ωB97M-V": 0.75, "spins_relaxed": ["doublet", "quartet"], "starts_relaxed": {"by the learned potential": 26, "by DFT": 6}, "in_ωB97X-D3(BJ)": {"parts": [{"part": "Ti", "count": 1, "Hirshfeld_charge_e": 1.03, "Hirshfeld_spin": 1.02}, {"part": "Cl", "count": 1, "distances_Å": {"Ti–Cl": 2.164}, "Hirshfeld_charge_e": -0.08, "Hirshfeld_spin": 0.01}, {"part": "OMe", "count": 1, "distances_Å": {"Ti–O": 1.709}, "Hirshfeld_charge_e": 0.05, "Hirshfeld_spin": -0.02}], "angles_degrees": {"Cl–Ti–O": [130]}, "zero_point_energy_eV": 1.181, "harmonic_wavenumbers_cm⁻¹": "50 59 171 189 488 651 1162 1166 1171 1484 1488 1488 3090 3194 3195", "atoms_Å": "Ti 0.000 0.000 0.000; Cl 1.844 -1.126 -0.119; C -0.699 2.016 2.290; O -0.524 1.129 1.171; H -1.608 1.719 2.813; H 0.169 1.927 2.941; H -0.791 3.030 1.903"}}, {"species": "TiCl(OMe)⁻", "spin": "doublet", "⟨S²⟩_in_ωB97M-V": 0.77, "spins_relaxed": ["doublet", "quartet"], "electronic_energies_of_other_low_spins_over_this_one_eV": {"quartet": {"ωB97M-V": 0.47, "PBE0-D3(BJ)": 0.15, "r²SCAN-D4": 0.14, "B2GP-PLYP-D3(BJ)": 0.42}}, "starts_relaxed": {"by the learned potential": 44, "by DFT": 10}, "in_ωB97X-D3(BJ)": {"parts": [{"part": "Ti", "count": 1, "Hirshfeld_charge_e": -0.21, "Hirshfeld_spin": 1.02}, {"part": "Cl", "count": 1, "distances_Å": {"Ti–Cl": 2.325}, "Hirshfeld_charge_e": -0.41, "Hirshfeld_spin": 0.0}, {"part": "OMe", "count": 1, "distances_Å": {"Ti–O": 1.828}, "Hirshfeld_charge_e": -0.38, "Hirshfeld_spin": -0.01}], "angles_degrees": {"Cl–Ti–O": [179]}, "zero_point_energy_eV": 1.138, "harmonic_wavenumbers_cm⁻¹": "39 42 189 193 313 522 1185 1186 1237 1475 1497 1497 2964 3011 3011", "atoms_Å": "Ti 0.000 0.000 0.000; Cl 0.431 -1.979 -1.142; C -0.592 2.698 1.627; O -0.338 1.544 0.919; H -1.006 2.473 2.623; H 0.327 3.288 1.774; H -1.318 3.339 1.102"}}], "notes_on_the_results": {"doubts": ["ωB97M-V is 0.46 eV from CCSD(T) for e⁻ + TiCl(OMe) → TiCl⁺ + OCH3 + 2 e⁻ (and over 0.35 eV for 2 more thresholds), so the main value is unsure.", "In the reference determinant of B2GP-PLYP-D3(BJ), TiCl(OMe)⁻ is a mixture of spins (⟨S²⟩ is 0.99, against 0.75 for a pure doublet), which makes B2GP-PLYP-D3(BJ) less sure.", "The methods disagree on the spin of Ti(OMe): the doublet is lower in ωB97M-V, by up to 0.06 eV. The relaxed Ti(OMe) is taken as the quartet in every method.", "In the reference determinant of B2GP-PLYP-D3(BJ), TiCl(OMe)⁻ at the neutral's structure is a mixture of spins (⟨S²⟩ is 1.00, against 0.75 for a pure doublet), which makes B2GP-PLYP-D3(BJ) less sure."]}, "run_times": ["search over shapes, conformers and spins, with the learned potential OrbMol-v2, 2 runs (6 to 7 atoms): 21 to 35 s each on 4 vCPUs (AMD EPYC).", "ωB97X-D3(BJ) relaxations of a neutral species, with its vibrations, and its single points in four functionals and with spin–orbit coupling, and its ions at that structure, its Hartree–Fock orbitals and its dipole in small fields, in PySCF, 5 runs (1 to 7 atoms): 20 to 1,457 s each on 4 vCPUs (AMD EPYC).", "CCSD(T) in a quadruple-zeta basis, in PySCF, 9 runs (6 to 7 atoms): 159 to 1,490 s each on 8 vCPUs (AMD EPYC, Intel Xeon).", "search over the ions' shapes, conformers and spins, with the learned potential OrbMol-v2, 3 runs (5 to 7 atoms): 30 to 44 s each on 4 vCPUs (AMD EPYC).", "ωB97X-D3(BJ) relaxations of a cation, with its vibrations, and its single points in four functionals and with spin–orbit coupling, in PySCF, 5 runs (1 to 7 atoms): 14 to 671 s each on 4 vCPUs (AMD EPYC, Intel Xeon).", "ωB97X-D3(BJ) relaxations of an anion, with its vibrations, and its single points in four functionals and with spin–orbit coupling, in PySCF, 5 runs (1 to 7 atoms): 13 to 1,104 s each on 4 vCPUs (AMD EPYC, Intel Xeon).", "CCSD(T) in a quadruple-zeta basis, in PySCF, 9 runs (1 to 5 atoms): 6 to 219 s each on 4 vCPUs (AMD EPYC, Intel Xeon)."]}